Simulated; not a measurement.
{"what": "The passage of one Br atom through monolayer h-BN with a single B vacancy whose 3 rim atoms are replaced by O.", "series": ["Non-metal atoms through monolayer h-BN with a single B vacancy whose 3 rim atoms are replaced by O (the atom changes)", "Br atoms through openings in monolayer h-BN (the opening changes)"], "method": "Plane-wave PAW DFT in VASP 6.6.1, with Gaussian smearing of 0.01 eV, and a correction of the energy for the cell's dipole. Structures, and every value that names no other method, are from r²SCAN+rVV10 on Γ alone, at its own lattice constant. Structures, paths and vibrations are on quicker settings (450 eV, coarser grids and softer datasets), and the values under energies are single points at 500 eV. At each minimum and top the next lower total moment was tried too. So was the next higher, if the free guest and the empty sheet have that much, if moments were opposed, or if the gap for turning a spin was under 1.2 eV. Where a low-lying state had two or more unpaired electrons on separate atoms, one start with those opposed was tried as well. The values of HSE06+D3(BJ), rev-vdW-DF2, RPBE+D3(0) are single points at those structures, from r²SCAN+rVV10's lowest spin state and any of another total within 0.4 eV, and not their own minima or saddles. D3 is added by the library dftd3, with no three-body term. The periodic cell is neutral, with one guest, and the sheet free-standing, with no substrate or field. Spin is collinear, with no spin–orbit coupling. Energies are static, with no zero-point or thermal terms, except where they say so.", "search": "The learned potential PET-MAD-S 1.6 proposed the structures: it dropped the atom on up to ten spots of each face (or of one, where they're alike) and put it at 16 random places in the sheet, all within 2.3 Å of the defect's middle, and relaxed 9 ways through, of which 1 had its minima relaxed in DFT. The minima and tops given here were then relaxed in r²SCAN+rVV10, with every atom free and the cell fixed, by our own optimiser. A hop's images were roughly relaxed across it, each with a spring to its proposed place, and its saddle was then converged with no spring. A saddle's order was tested only in the guest's own vibrations. The atom was also dropped into the widest channel in r²SCAN+rVV10 itself, and straight over the potential's best landing if that lay within the sheet and no other drop had reached it. The path is the lowest over all those hops, which may be joined through copies by symmetry. Hops that looked far lower than the highest weren't climbed. No path was tried on which the atom stays behind in place of one of the sheet's, or carries one away, so a lower route may exist.", "lab_check": "This kind missed its only measured barrier: r²SCAN+rVV10 gives 4.2 eV for H through flat graphene, four times the 1.0 eV that one lab infers for it (Sun et al., arXiv:1912.09220), perhaps of another process. H's binding to graphene is within 3% of a value inferred from its lifetime on graphite, and Si's bond in graphene's vacancy within 4% of its imaged length. Six of seven observed sites or moments are right. The exception is H on h-BN, which is seen on B in a thin film, and here rests unbonded. Nothing is checked for the chalcogenides, or for a barrier at a defect.", "known_errors": "The search can miss a lower path or minimum. Two random cases that were searched again, harder and from another seed, gave the same within 1 meV, which is too few to say how often. The cell's size is still untested for atoms. The other functionals are at the main one's lattice constant, so part of their spread is strain. In graphene and h-BN, RPBE gains about 0.8 eV for each Å by which the sheet's bonds lengthen in all, which can be most of a low barrier, and rev-vdW-DF2 a third of that. ", "definitions": "A minimum counts if the guest has pulled none of the sheet's atoms from its place and lies within 3.1 Å of the defect's axis, or else only where no other was found. A landing is the lowest such one that an atom dropped from that side relaxed into, which can lie within the sheet, or any lower one on the paths at over 0.5 Å from the middle on that side, if the way from there has the same top. A barrier is the path's top over that landing, so it leaves out the energy to get away again afterwards. The binding energy is the free atom's and the empty sheet's, less that of the deepest minimum that counts, which needn't lie on the path. A height is over the sheet's middle plane, as that lies about the atom. ", "empty_sheet": {"cell": "O3B35N33", "lattice_constant_A": 2.498, "faces_are_alike": true, "widest_straight_channel_radius_to_the_nuclei_A": 1.54, "buckling_A": 0.01, "cell_moment_muB": 0, "gap_between_the_cells_levels_at_Γ_eV": {"r²SCAN+rVV10": 5.28, "HSE06+D3(BJ)": 5.75}, "about": "It was relaxed from the lowest form that an earlier search, in our DFT code, had found from starts near the plain cut. One whose atoms have hopped to other sites could be lower.", "largest_move_as_the_opening_relaxed_A": 0.1}, "free_atom_moment_muB": {"r²SCAN+rVV10": 1.0, "HSE06+D3(BJ)": 1.0, "rev-vdW-DF2": 1.0, "RPBE+D3(0)": 1.0}, "outcome": "In r²SCAN+rVV10 the top lies 4.4 eV over the free atom, so a landed atom leaves the sheet more easily than it passes, unless leaving has as high a barrier, which wasn't calculated.", "energies": {"barrier_from_above_eV": {"r²SCAN+rVV10": 4.88, "HSE06+D3(BJ)": 4.84, "rev-vdW-DF2": 4.75, "RPBE+D3(0)": 4.69}, "binding_energy_eV": {"r²SCAN+rVV10": 0.52, "HSE06+D3(BJ)": 0.42, "rev-vdW-DF2": 0.58, "RPBE+D3(0)": 0.46}, "top_over_the_free_atom_eV": {"r²SCAN+rVV10": 4.37, "HSE06+D3(BJ)": 4.42, "rev-vdW-DF2": 4.18, "RPBE+D3(0)": 4.22}, "deepest_minimum_over_half_a_molecule_of_Br₂_eV": {"r²SCAN+rVV10": 0.64, "HSE06+D3(BJ)": 0.73, "rev-vdW-DF2": 0.66, "RPBE+D3(0)": 0.65}, "top_over_half_a_molecule_of_Br₂_eV": {"r²SCAN+rVV10": 5.52, "HSE06+D3(BJ)": 5.57, "rev-vdW-DF2": 5.42, "RPBE+D3(0)": 5.34}, "deepest_minimum_over_an_adatom_on_the_perfect_sheet_eV": {"r²SCAN+rVV10": 0.0, "HSE06+D3(BJ)": 0.0, "rev-vdW-DF2": 0.01, "RPBE+D3(0)": 0.02}, "top_over_an_adatom_on_the_perfect_sheet_eV": {"r²SCAN+rVV10": 4.89, "HSE06+D3(BJ)": 4.84, "rev-vdW-DF2": 4.77, "RPBE+D3(0)": 4.7}}, "agreement": {"barrier_from_above": "The 4 functionals span 0.19 eV (4% of r²SCAN+rVV10's value), and agree on the sign.", "binding_energy": "The 4 functionals span 0.16 eV (31% of r²SCAN+rVV10's value), and agree on the sign.", "top_over_the_free_atom": "The 4 functionals span 0.24 eV (5% of r²SCAN+rVV10's value), and agree on the sign."}, "with_tighter_settings": {"about": "r²SCAN+rVV10's energies over the free guest and the empty sheet, in eV, repeated at 600 eV with a finer grid and most metals' harder datasets.", "landing_from_above": {"usual": -0.519, "tighter": -0.519}, "landing_from_below": {"usual": -0.519, "tighter": -0.519}, "top_of_the_path": {"usual": 4.365, "tighter": 4.369}}, "the_guest's_vibrations_per_cm": {"about": "Harmonic, and negative where imaginary. The sheet is held still, so the top's lowest, which is taken as the one along the path, can be real. Those under about 100, or 200 for H, are within the noise.", "at_the_landing_from_above": [30, 34, 94], "at_the_top": [-15, 248, 332]}, "what_zero_point_energy_would_add_to_the_barrier_eV": 0.02, "rates": {"about": "Passages a second of an atom at the upper landing, by harmonic transition-state theory with no tunnelling: the prefactor times exp(−barrier/kT). The prefactor has only the guest's own vibrations and zero-point energy, with the sheet held still and soft or imaginary modes taken as at least 50 cm⁻¹, so it's rough, by a factor of ten or more. It leaves out getting away on the far side, and the atom's leaving, pairing or etching the sheet by easier ways.", "at_25_C": {"log10_of_the_prefactor_per_s": 10.9, "log10_of_the_rate_per_s": {"r²SCAN+rVV10": -71.6, "HSE06+D3(BJ)": -70.9, "rev-vdW-DF2": -69.4, "RPBE+D3(0)": -68.4}, "spread_in_decades": 3.2}, "at_400_C": {"log10_of_the_prefactor_per_s": 10.9, "log10_of_the_rate_per_s": {"r²SCAN+rVV10": -25.6, "HSE06+D3(BJ)": -25.3, "rev-vdW-DF2": -24.6, "RPBE+D3(0)": -24.2}, "spread_in_decades": 1.4}}, "landing_from_above": {"height_A": 2.72, "nearest_neighbours_A": {"N": [2.7]}, "moment_in_the_guest's_paw_sphere_muB": 0.51, "guest_bader_charge_e": -0.23, "largest_move_of_a_sheet_atom_A": 0.04, "cell_moment_muB": {"r²SCAN+rVV10": 1.0, "HSE06+D3(BJ)": 1.0, "rev-vdW-DF2": 1.0, "RPBE+D3(0)": 1.0}, "gap_between_the_cells_levels_at_Γ_eV": {"r²SCAN+rVV10": 0.97, "HSE06+D3(BJ)": 1.84}}, "top_of_the_path": {"height_A": 0.16, "nearest_neighbours_A": {"B": [1.87, 2.13]}, "moment_in_the_guest's_paw_sphere_muB": 0.0, "guest_bader_charge_e": -0.57, "largest_move_of_a_sheet_atom_A": 2.94, "sheet_bonds_opened": ["B–O from 1.37 to 3.84 Å"], "cell_moment_muB": {"r²SCAN+rVV10": 1.0, "HSE06+D3(BJ)": 1.0, "rev-vdW-DF2": 1.0, "RPBE+D3(0)": 1.0}, "gap_between_the_cells_levels_at_Γ_eV": {"r²SCAN+rVV10": 1.63, "HSE06+D3(BJ)": 2.77}, "energy_of_deforming_the_sheet_alone_eV": 7.56}, "path": {"about": "From above to below, in r²SCAN+rVV10 on the quicker settings. Energies count from the landing from above, and the images' include the smearing's entropy. Images are only roughly relaxed, on springs, and can lie a few per cent over a saddle. Of two humps in a hop that mirror each other only one was climbed.", "steps": [{"minimum_eV": 0.0, "height_A": 2.72, "nearest_neighbours_A": {"N": [2.7]}}, {"hop": "climbed", "top_eV": 4.84, "images_height_A": [2.72, 2.69, 2.66, 2.63, 2.56, 2.34, 1.95, 2.0, 1.35, 0.69, 0.16, -0.48, -0.99, -1.47, -1.87, -2.09, -2.28, -2.32, -2.58, -2.59, -2.66, -2.68, -2.72], "images_eV": [0.0, 0.04, 0.15, 0.32, 0.45, 0.65, 2.02, 2.86, 3.89, 4.65, 4.84, 4.5, 3.95, 3.62, 3.55, 3.44, 3.27, 1.82, 0.18, 0.26, 0.15, 0.04, 0.0], "images_cell_moment_muB": [1.0, 1.0, 1.0, 1.0, 1.0, 1.0, 1.0, 1.0, 1.0, 1.0, 1.0, 1.0, 1.0, 1.0, 1.0, 1.0, 1.0, 1.0, 1.0, 1.0, 1.0, 1.0, 1.0], "its_dips_relaxed": [{"minimum_eV": 0.0, "height_A": -2.72, "nearest_neighbours_A": {"N": [2.7]}}]}, {"minimum_eV": 0.0, "height_A": -2.72, "nearest_neighbours_A": {"N": [2.7]}}], "crosses_this_far_from_the_axis_A": 1.1}, "structures": {"about": "Cartesian positions in Å, from r²SCAN+rVV10, of the guest and then of 24 of the sheet's atoms about its way.", "cell": [[14.99, 0.0, 0.0], [-7.495, 12.982, 0.0], [0.0, 0.0, 14.0]], "empty": ["O 1.33 -0.77 0.00", "B -1.22 2.17 0.00", "O 0.00 1.54 0.00", "N -1.25 3.61 0.00", "B 1.27 -2.14 0.00", "N 2.50 -2.89 0.00", "B 2.49 -0.03 0.00", "N 3.75 -0.72 0.00", "B 1.22 2.17 0.00", "N 2.46 1.42 0.00", "B 0.00 4.33 0.00", "N 1.25 3.61 0.00", "B -5.00 0.00 0.00", "N -3.75 -0.72 0.00", "B -2.50 -4.33 0.00", "B -3.75 -2.17 0.00", "N -2.50 -2.89 0.00", "B -2.49 -0.03 0.00", "O -1.33 -0.77 0.00", "B -3.72 2.15 0.00", "N -2.46 1.42 0.00", "B 0.00 -4.30 0.00", "B -1.27 -2.14 0.00", "N 0.00 -2.84 0.00"], "landing_from_above": ["Br -0.02 -2.82 2.73", "O 1.34 -0.77 0.01", "B -1.22 2.17 0.00", "O 0.00 1.54 0.00", "N -1.25 3.61 0.01", "B 1.29 -2.13 0.03", "N 2.51 -2.89 0.00", "B 2.49 -0.03 0.01", "N 3.75 -0.72 0.02", "B 1.22 2.17 0.01", "N 2.46 1.42 0.01", "B 0.00 4.34 0.01", "N 1.25 3.61 0.01", "B -5.00 0.00 -0.01", "N -3.75 -0.72 -0.01", "B -2.50 -4.33 -0.02", "B -3.76 -2.17 -0.02", "N -2.51 -2.89 -0.03", "B -2.49 -0.03 -0.01", "O -1.34 -0.77 -0.02", "B -3.72 2.15 -0.01", "N -2.46 1.42 -0.01", "B 0.00 -4.32 0.01", "B -1.29 -2.13 0.01", "N 0.00 -2.84 0.04"], "top_of_the_path": ["Br -0.93 -0.54 -0.19", "O 1.44 -0.83 0.72", "B -1.24 2.28 -0.70", "O 0.03 1.69 -0.79", "N -1.24 3.67 -0.35", "B 1.35 -2.21 0.64", "N 2.56 -2.94 0.52", "B 2.52 -0.05 0.31", "N 3.78 -0.75 0.24", "B 1.22 2.19 -0.29", "N 2.42 1.38 0.01", "B 0.01 4.35 -0.17", "N 1.26 3.62 -0.12", "B -4.99 0.00 -0.37", "N -3.76 -0.73 -0.49", "B -2.47 -4.36 0.24", "B -3.70 -2.14 -0.16", "N -2.46 -2.92 0.10", "B -2.70 0.10 -1.19", "O -2.71 -0.19 -2.54", "B -3.74 2.21 -0.52", "N -2.50 1.56 -0.85", "B 0.05 -4.39 0.53", "B -1.18 -2.34 0.26", "N 0.07 -2.94 0.62"]}, "run_times": ["r²SCAN+rVV10 relaxations of the perfect sheet's unit in VASP, at eight lattice constants (2 atoms): 412 s on 8 vCPUs (AMD EPYC).", "r²SCAN+rVV10 relaxation in VASP, with any trials of other spin states, 8 runs (71 to 72 atoms): 253 to 7,122 s each on 16 vCPUs (AMD EPYC, Intel Xeon).", "a search for resting places and paths, by the learned potential PET-MAD-S 1.6 (72 atoms): 638 s on 8 vCPUs (AMD EPYC).", "r²SCAN+rVV10 relaxation of one image across its path, in VASP, 22 runs (72 atoms): 924 to 3,926 s each on 16 vCPUs (AMD EPYC, Intel Xeon).", "r²SCAN+rVV10 search for a saddle in VASP, with the guest's vibrations and any trials of other spin states there (72 atoms): 2,069 s on 16 vCPUs (AMD EPYC).", "single points in VASP, with any trials of other spin states, by r²SCAN+rVV10, rev-vdW-DF2, RPBE+D3(0), 3 runs (71 to 72 atoms): 409 to 1,124 s each on 16 vCPUs (AMD EPYC, Intel Xeon).", "single points in VASP, with any trials of other spin states, by r²SCAN+rVV10, HSE06+D3(BJ), 3 runs (71 to 72 atoms): 275 to 662 s each on 32 vCPUs (AMD EPYC, Intel Xeon).", "single points in VASP, with any trials of other spin states, by r²SCAN+rVV10, 5 runs (1 to 72 atoms): 121 to 612 s each on 32 vCPUs (AMD EPYC).", "single points in VASP, with any trials of other spin states, by r²SCAN+rVV10 (71 atoms): 4,479 s on 16 vCPUs (Intel Xeon).", "the guest's vibrations by finite differences, in r²SCAN+rVV10, in VASP (72 atoms): 1,418 s on 16 vCPUs (Intel Xeon).", "single points in VASP, with any trials of other spin states, by r²SCAN+rVV10, rev-vdW-DF2, RPBE+D3(0), 2 runs (1 to 2 atoms): 210 to 493 s each on 8 vCPUs (AMD EPYC).", "single points in VASP, with any trials of other spin states, by r²SCAN+rVV10, HSE06+D3(BJ), 2 runs (1 to 2 atoms): 146 to 341 s each on 8 vCPUs (AMD EPYC).", "single points in VASP, with any trials of other spin states, by r²SCAN+rVV10 (1 atoms): 458 s on 8 vCPUs (AMD EPYC).", "r²SCAN+rVV10 relaxation in VASP, with any trials of other spin states (2 atoms): 178 s on 8 vCPUs (AMD EPYC)."]}